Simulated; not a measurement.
{"formula": "Ba3Sb2O6", "space_group": "P-1", "property": "dielectric response", "method": {"name": "r²SCAN perturbation theory, at 0 K", "program": "dft", "known_error": "In our tests against measurements, in r²SCAN, electronic permittivities of main-group and closed-shell compounds were typically 4% too high (65 crystals), and static ones under 20 were 4% off (85, mostly measured at room temperature)."}, "notes": ["The indices and the reflectance, at normal incidence, hold well below the gap and above the vibrations, and the polarisability is by Clausius and Mossotti's relation. A single permittivity is a mean over directions, and the single index and the reflectance follow from the mean electronic permittivity. The principal indices are listed lowest first, and the birefringence is their spread.", "Tensors have x along a and y in the plane of a and b, and a Born tensor is that of the atom at its site's listed position, with a row for each direction of the field. An element's sites are numbered in the structure's order.", "The listed frequencies are harmonic, at Γ and transverse, with each degenerate set given once. Stability away from Γ wasn't calculated.", "The values leave out spin–orbit coupling.", "The remaining notes are on the crystal's structure and ground state.", "The gap in r²SCAN is typically 20 to 30% too narrow, by our tests."], "values": {"static_permittivity": 17.0, "electronic_permittivity": 3.83, "ionic_permittivity": 13.2, "refractive_index": 1.96, "principal_refractive_indices": [1.925, 1.967, 1.979], "birefringence": 0.054, "reflectance_below_the_gap": 0.105, "electronic_polarisability_Å3_per_formula_unit": 26.0, "static_permittivity_tensor": [[22.4, -2.0, 0.4], [-2.0, 14.5, 0.1], [0.4, 0.1, 14.2]], "electronic_permittivity_tensor": [[3.91, 0.01, 0.02], [0.01, 3.87, 0.02], [0.02, 0.02, 3.71]], "born_charges_e": [{"site": "Ba1", "mean": 3.02, "tensor": [[2.85, -0.17, 0.11], [0.3, 3.03, 0.07], [-0.05, 0.14, 3.19]]}, {"site": "Ba2", "mean": 2.62, "tensor": [[2.48, 0.12, -0.08], [0.07, 2.73, -0.03], [0.08, -0.1, 2.65]]}, {"site": "Ba3", "mean": 2.81, "tensor": [[2.86, 0.02, 0.13], [0.06, 2.78, 0.18], [0.05, 0.17, 2.78]]}, {"site": "Ba4", "mean": 2.92, "tensor": [[3.14, -0.04, -0.05], [-0.05, 3.2, -0.24], [-0.06, -0.11, 2.42]]}, {"site": "Ba5", "mean": 2.7, "tensor": [[2.53, -0.04, -0.02], [-0.14, 2.72, 0.33], [-0.01, 0.18, 2.85]]}, {"site": "Sb1", "mean": 2.37, "tensor": [[2.58, -0.02, -0.03], [0.06, 2.34, -0.21], [0.05, -0.32, 2.21]]}, {"site": "Sb2", "mean": 2.46, "tensor": [[2.51, 0.06, 0.21], [0.06, 2.8, -0.15], [-0.01, -0.17, 2.07]]}, {"site": "Sb3", "mean": 2.12, "tensor": [[2.31, 0.12, 0.07], [0.13, 2.0, -0.33], [0.08, -0.32, 2.05]]}, {"site": "O1", "mean": -2.23, "tensor": [[-2.58, -0.25, 0.69], [-0.24, -1.93, 0.48], [0.33, 0.23, -2.17]]}, {"site": "O2", "mean": -2.15, "tensor": [[-1.52, -0.05, -0.03], [-0.05, -1.86, 0.7], [-0.05, 0.23, -3.06]]}, {"site": "O3", "mean": -2.15, "tensor": [[-2.81, 0.82, 0.27], [0.36, -1.91, -0.12], [-0.07, 0, -1.73]]}, {"site": "O4", "mean": -2.18, "tensor": [[-2.52, 0.75, 0.32], [0.49, -2.39, -0.22], [0, -0.01, -1.64]]}, {"site": "O5", "mean": -2.19, "tensor": [[-2.55, -0.82, -0.18], [-0.62, -2.37, -0.1], [0.09, 0.11, -1.64]]}, {"site": "O6", "mean": -2.16, "tensor": [[-1.35, -0.17, -0.19], [-0.18, -3.14, -1.1], [-0.09, -0.58, -2.0]]}, {"site": "O7", "mean": -2.0, "tensor": [[-1.67, 0.06, -0.45], [0.14, -1.76, 0.52], [-0.37, 0.13, -2.59]]}, {"site": "O8", "mean": -2.31, "tensor": [[-2.8, 0.45, -0.72], [0.47, -2.07, 0.4], [-0.26, 0.16, -2.07]]}, {"site": "O9", "mean": -2.13, "tensor": [[-2.02, -0.95, 0.01], [-0.72, -2.66, -0.14], [0.26, 0.33, -1.71]]}], "infrared_active_frequencies_cm-1": [39, 45, 50, 56, 63, 69, 72, 77, 80, 84, 91, 93, 98, 111, 116, 117, 122, 129, 135, 139, 141, 146, 150, 158, 162, 172, 185, 190, 197, 214, 278, 281, 290, 305, 310, 325, 341, 358, 385, 567, 578, 584, 588, 604, 617, 659, 679, 690], "permittivity_that_each_adds": [0.99, 1.2, 1.04, 1.41, 0.11, 0.98, 0.37, 0.17, 0.28, 0.16, 0.33, 0.15, 0.12, 0.42, 0.09, 0.66, 0.7, 0.14, 0.01, 0.37, 0.22, 0.12, 0.6, 0.07, 0.03, 0.09, 0.13, 0.11, 0.09, 0.15, 0.15, 0.08, 0.09, 0.32, 0.1, 0.28, 0.02, 0.06, 0.05, 0.09, 0.12, 0.11, 0.15, 0.15, 0.05, 0.08, 0.01, 0.0], "other_optical_frequencies_cm-1": [41, 47, 52, 54, 57, 66, 67, 74, 79, 83, 91, 92, 96, 100, 107, 108, 116, 120, 126, 129, 134, 142, 154, 157, 164, 172, 180, 188, 205, 211, 279, 285, 294, 302, 309, 325, 357, 366, 397, 571, 582, 592, 598, 612, 652, 669, 682, 697], "highest_polar_longitudinal_frequency_cm-1": 699}, "structure": {"cell": {"a": 6.166, "b": 9.799, "c": 12.159, "alpha": 105.02, "beta": 90.39, "gamma": 107.98}, "sites": [["Ba", "1a", 0, 0, 0], ["Ba", "2i", 0.1498, 0.2753, 0.7886], ["Ba", "2i", 0.2201, 0.3971, 0.2041], ["Ba", "2i", 0.3893, 0.7895, 0.4392], ["Ba", "2i", 0.4866, 0.966, 0.7996], ["Sb", "2i", 0.0453, 0.0986, 0.3777], ["Sb", "2i", 0.2387, 0.4956, 0.583], ["Sb", "2i", 0.3167, 0.6644, 0.9936], ["O", "2i", 0.0102, 0.5654, 0.3223], ["O", "2i", 0.0276, 0.1108, 0.22], ["O", "2i", 0.0664, 0.7487, 0.012], ["O", "2i", 0.2056, 0.9514, 0.3455], ["O", "2i", 0.2663, 0.0384, 0.6386], ["O", "2i", 0.3776, 0.7082, 0.6556], ["O", "2i", 0.3907, 0.68, 0.1516], ["O", "2i", 0.4353, 0.4184, 0.6584], ["O", "2i", 0.4365, 0.1616, 0.0205]], "relaxed_in": "r²SCAN", "starting_structure": "a measured one from the Crystallography Open Database"}, "ground_state": {"method": "r²SCAN", "program": "dft", "energy_above_hull_meV_per_atom": 0, "magnetic_order": "none"}, "notes_on_the_results": {"notes": ["Of the 13.2 that the ions add to the mean permittivity, 1.41 comes from the vibration at 56 cm⁻¹ (kinetic energy 59% Ba, 24% Sb and 17% O) and 1.20 from that at 45 cm⁻¹ (56% Ba, 24% O and 20% Sb). The lowest vibration that adds 0.1 or more is at 39 cm⁻¹ (55% Ba and 35% O), and adds 0.99. The polar vibrations' mean frequency, weighted by what each adds and taken over inverse squares, is 68 cm⁻¹.", "The lowest optical vibration's kinetic energy is 55% Ba and 35% O, and the highest one's 93% O.", "The structure's symmetry forbids piezoelectricity."]}, "run_times": {"this_property": ["r²SCAN DFPT Γ-point phonons, permittivity and Born charges with their ground state (33 atoms, 18 k-points, further k-points of its own for the field's response): 3.0 min on 16 vCPUs (AMD EPYC).", "r²SCAN DFPT Γ-point phonons with their ground state (33 atoms, 72 k-points): 12 min on 16 vCPUs (AMD EPYC).", "Together these used 4.1 vCPU-hours."]}}